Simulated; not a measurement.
{"material": "amorphous Ga₆₄Zn₂₄W₁₂ oxide", "family": "amorphous oxide semiconductors", "design": {"base": "Ga", "second": "Zn", "second_percent": 24, "third": "W", "third_percent": 12, "fourth": null, "fourth_percent": 0}, "nominal_atomic_percent": {"Ga": 25.0, "O": 60.94, "W": 4.69, "Zn": 9.38}, "method": "One cell of this glass, which learned potentials quenched from the melt and DFT then relaxed. One cell's values scatter about the glass's. Springs kept the hot anions from pairing. So fast a quench leaves more disorder than a real glass has, and the composition may really crystallise or unmix. VASP then calculated the cells in r²SCAN+rVV10 at one k-point, without spin. A cell counts as relaxed if no force is over 0.15 eV/Å. A learned potential proposes how the ions follow a strain or a field, and directions in which it slides are pinned. That can leave one cell's modulus a fifth too high. The moduli are Voigt's averages, an upper bound. Neighbours are counted within 1.32 times the cation's usual distance to its three nearest anions, and their means are over the cations. The mean bond length averages each kind of bond's median. The formation energy is from the elements' crystals and molecules, whose runs had their own cutoff and k-meshes, with no correction. The electrons' responses are plain r²SCAN's. The spectrum is of independent electrons on a finer mesh, with the empty bands raised by HSE06's shift. Tauc's line is fitted where α is 30,000 to 200,000 per cm, and no gap is given where it ends well below the cells' lowest transitions. The index is at 633 nm, from ε∞ in a finite field, with that spectrum's dispersion.", "check_against_measurements": {"summary": "Against measurements on dense films and bulk glasses of oxides and oxynitrides, this method's mean error, and its root-mean-square error in a change, were: density 1% low and 5% (45 cases); Young's modulus 18% low and 21% (29 cases); index 1% high and 3% (34 cases); dielectric constant κ 3% low and 37% (76 cases); Tauc gap 13% low and 23% (31 cases, and 1 with no value). Over amorphous materials of all sorts, they were 1% high and 2% for 50 bond lengths, and 1% high and 13% for 53 coordination numbers. No formation energy or thermal conductivity was compared.", "properties": {"density": {"bar": "met", "least_change_taken_as_resolved": "12%"}, "Young's modulus": {"bar": "missed, with an error in a change of 21% (23% among films), against a bar of 11% and 64% for predicting no change", "least_change_taken_as_resolved": "26%"}, "refractive index": {"bar": "missed, with an error in a change of 4.1% among films, against a bar of 3.5% and 19% for predicting no change", "least_change_taken_as_resolved": "7%"}, "dielectric constant κ": {"bar": "missed, with an error in a change of 37% (45% among films), against a bar of 15% and 90% for predicting no change", "least_change_taken_as_resolved": "57%"}, "mean bond length": {"bar": "missed, with an error in a change of 2.7% among films, against a bar of 2% and 22% for predicting no change", "least_change_taken_as_resolved": "4%"}, "mean coordination number": {"bar": "missed, with an error in a change of 13% (15% among films), against a bar of 10% and 69% for predicting no change", "least_change_taken_as_resolved": "17%"}}}, "atoms_in_the_cell": {"Ga": 26, "O": 63, "W": 5, "Zn": 9}, "density_g_per_cm3": 5.551, "youngs_modulus_gpa": 81.77, "mean_coordination": 4.525, "mean_bond_length_angstrom": 1.896, "formation_energy_ev_per_atom": -1.966, "static_dielectric_constant": 12.511, "refractive_index": 1.925, "bulk_modulus_gpa": 69.665, "shear_modulus_gpa": 31.344, "electronic_dielectric_constant": 3.572, "hse06_gap_between_levels_at_gamma_ev": 3.859, "failures": [], "structure_from_the_learned_potential": {"cubic_cell_side_angstrom": 10.947, "positions_angstrom": {"Ga": [[6.88, 0.372, 0.234], [10.46, 2.968, 3.102], [5.794, 1.92, 8.623], [0.498, 0.452, 10.635], [1.022, 0.422, 4.908], [3.192, 1.627, 6.734], [1.731, 5.342, 9.45], [9.664, 6.551, 9.638], [4.114, 6.898, 4.119], [9.008, 0.553, 6.067], [3.484, 10.662, 0.567], [4.869, 10.275, 3.518], [9.863, 3.404, 9.49], [2.349, 7.572, 0.34], [4.32, 6.696, 7.714], [7.953, 10.156, 8.974], [5.245, 6.234, 0.31], [7.038, 4.265, 9.793], [2.738, 2.47, 9.814], [6.018, 0.902, 5.609], [5.228, 8.808, 10.18], [10.213, 0.168, 2.888], [10.084, 5.937, 1.861], [7.082, 7.249, 8.619], [2.978, 4.739, 6.278], [8.167, 2.953, 1.514]], "O": [[7.893, 5.855, 9.529], [10.605, 10.715, 1.136], [0.641, 9.687, 9.847], [7.587, 1.722, 6.071], [9.592, 3.252, 7.685], [2.257, 4.041, 10.681], [2.175, 2.497, 8.024], [9.187, 1.744, 2.438], [3.392, 8.284, 7.838], [5.933, 4.579, 0.268], [4.564, 2.31, 9.956], [9.676, 7.219, 0.451], [9.734, 4.134, 1.803], [2.756, 0.675, 5.242], [8.234, 6.237, 2.482], [2.288, 0.961, 10.85], [0.541, 1.482, 3.458], [3.618, 3.382, 2.098], [9.705, 6.29, 6.411], [3.931, 6.251, 5.831], [6.541, 3.572, 8.19], [1.551, 7.182, 9.653], [5.137, 6.886, 9.473], [10.792, 0.986, 6.185], [10.644, 6.373, 3.669], [3.062, 5.265, 8.087], [8.956, 8.798, 2.575], [3.467, 3.166, 5.593], [2.707, 5.925, 3.31], [3.321, 9.033, 10.473], [10.776, 5.084, 9.442], [1.235, 5.128, 5.869], [7.438, 4.998, 5.262], [2.325, 10.724, 7.995], [5.234, 10.536, 0.006], [7.114, 0.874, 9.332], [1.44, 8.438, 1.588], [1.182, 3.899, 2.945], [3.413, 10.725, 2.369], [8.127, 9.974, 10.853], [6.65, 1.877, 1.162], [3.856, 8.673, 3.905], [0.963, 5.787, 1.156], [6.133, 6.827, 7.112], [8.42, 8.6, 5.556], [8.939, 7.941, 8.666], [0.685, 8.622, 7.218], [7.117, 3.865, 2.826], [6.457, 9.037, 8.767], [4.958, 1.204, 7.14], [6.08, 7.83, 0.671], [6.545, 9.973, 2.703], [3.499, 6.204, 0.83], [5.273, 5.771, 3.192], [5.144, 1.148, 4.033], [10.933, 1.904, 9.672], [9.88, 3.811, 4.751], [8.839, 10.797, 4.312], [8.412, 3.32, 10.582], [9.003, 10.393, 7.535], [0.478, 9.909, 3.949], [6.154, 10.016, 5.247], [6.731, 7.624, 4.07]], "W": [[7.79, 9.195, 3.865], [10.575, 5.42, 5.181], [2.326, 4.82, 1.958], [1.866, 9.098, 8.447], [7.027, 5.472, 3.589]], "Zn": [[6.436, 8.305, 6.056], [3.579, 2.242, 3.821], [9.72, 8.546, 6.949], [10.741, 8.859, 0.704], [2.112, 9.293, 3.149], [5.058, 2.923, 0.892], [7.922, 8.261, 0.928], [0.263, 2.062, 7.665], [7.941, 3.597, 6.685]]}}, "structure_relaxed_by_dft": {"cubic_cell_side_angstrom": 10.899, "positions_angstrom": {"Ga": [[6.863, 0.258, 0.353], [10.408, 2.973, 3.143], [5.834, 1.85, 8.629], [0.49, 0.494, 10.555], [1.038, 0.385, 4.921], [3.19, 1.446, 6.772], [1.7, 5.326, 9.401], [9.659, 6.562, 9.557], [4.047, 6.831, 4.114], [8.992, 0.619, 6.097], [3.429, 10.585, 0.563], [4.881, 10.224, 3.484], [9.774, 3.398, 9.442], [2.185, 7.528, 0.334], [4.3, 6.627, 7.648], [7.959, 10.043, 8.986], [5.174, 6.191, 0.305], [6.981, 4.257, 9.754], [2.747, 2.475, 9.783], [6.005, 0.92, 5.569], [5.161, 8.754, 10.102], [10.218, 0.205, 2.884], [10.049, 5.92, 1.82], [7.04, 7.209, 8.566], [2.956, 4.589, 6.286], [8.126, 2.928, 1.533]], "O": [[7.883, 5.829, 9.476], [10.486, 10.782, 1.097], [0.621, 9.691, 9.759], [7.562, 1.77, 6.02], [9.529, 3.266, 7.623], [2.241, 4.04, 10.67], [2.217, 2.523, 7.981], [9.126, 1.745, 2.54], [3.364, 8.217, 7.774], [5.882, 4.542, 0.288], [4.572, 2.294, 9.928], [9.649, 7.211, 0.417], [9.684, 4.116, 1.798], [2.794, 0.497, 5.246], [8.154, 6.272, 2.307], [2.274, 0.977, 10.819], [0.629, 1.514, 3.48], [3.594, 3.352, 2.089], [9.756, 6.305, 6.525], [3.901, 6.122, 5.805], [6.51, 3.537, 8.145], [1.453, 7.181, 9.54], [5.117, 6.812, 9.403], [10.788, 1.018, 6.19], [10.508, 6.337, 3.685], [3.04, 5.206, 8.071], [8.985, 8.786, 2.566], [3.413, 3.015, 5.575], [2.666, 5.895, 3.272], [3.239, 8.979, 10.367], [10.721, 5.051, 9.386], [1.245, 5.057, 5.776], [7.516, 5.1, 5.206], [2.445, 10.735, 7.99], [5.183, 10.468, 0.008], [7.142, 0.821, 9.388], [1.39, 8.57, 1.529], [1.132, 3.908, 2.84], [3.401, 10.706, 2.374], [8.087, 9.792, 10.868], [6.631, 1.812, 1.228], [3.856, 8.617, 3.878], [0.954, 5.854, 1.112], [6.114, 6.774, 7.039], [8.394, 8.525, 5.518], [8.882, 7.967, 8.629], [0.718, 8.697, 7.145], [7.118, 3.905, 2.819], [6.404, 8.996, 8.703], [4.992, 1.129, 7.142], [5.97, 7.796, 0.682], [6.57, 9.955, 2.638], [3.421, 6.207, 0.794], [5.23, 5.726, 3.185], [5.14, 1.153, 3.986], [0.029, 1.969, 9.606], [9.827, 3.77, 4.8], [8.838, 10.763, 4.343], [8.339, 3.281, 10.551], [8.963, 10.361, 7.509], [0.455, 9.856, 3.92], [6.165, 9.971, 5.18], [6.746, 7.598, 3.975]], "W": [[7.817, 9.201, 3.849], [10.497, 5.402, 5.215], [2.328, 4.787, 1.897], [1.892, 9.103, 8.411], [7.007, 5.538, 3.54]], "Zn": [[6.41, 8.264, 6.002], [3.495, 2.136, 3.796], [9.705, 8.522, 6.908], [10.558, 8.914, 0.719], [2.119, 9.261, 3.145], [5.052, 2.854, 0.923], [7.835, 8.053, 1.005], [0.31, 2.189, 7.596], [7.879, 3.644, 6.621]]}}, "run_times": ["melt and quench on the learned potential PET-MAD-S 1.6 (with VASP's single points, to correct its pressure), 6 runs (98 to 103 atoms): 2,036 to 3,892 s each on 16 vCPUs (AMD EPYC, Intel Xeon).", "r²SCAN+rVV10 relaxation in VASP, 6 runs (98 to 103 atoms): 1,090 to 12,716 s each on 16 vCPUs (AMD EPYC, Intel Xeon).", "r²SCAN response to a field in VASP, 4 runs (98 to 103 atoms): 1,834 to 3,022 s each on 16 vCPUs (AMD EPYC, Intel Xeon).", "r²SCAN+rVV10 force constants in VASP, 4 runs (98 to 103 atoms): 1,467 to 1,907 s each on 16 vCPUs (AMD EPYC).", "r²SCAN+rVV10 elastic constants in VASP, 6 runs (98 to 103 atoms): 1,616 to 3,596 s each on 16 vCPUs (AMD EPYC, Intel Xeon).", "HSE06 levels in VASP, 4 runs (98 to 103 atoms): 235 to 629 s each on 16 vCPUs (AMD EPYC, Intel Xeon).", "r²SCAN optical spectrum in VASP, 4 runs (98 to 103 atoms): 1,834 to 2,684 s each on 16 vCPUs (AMD EPYC)."]}